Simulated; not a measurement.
{"formula": "BaNi2Ge2", "space_group": "Cmcm", "property": "electric field gradients and quadrupole couplings", "method": {"name": "r²SCAN", "program": "our DFT code", "known_error": "In our tests on 74 crystals, 83 quadrupole couplings of various elements lay typically 10% from the measured ones, and within 25% four times in five, though small ones can be far off."}, "notes": ["The gradients are for atoms at rest. Vzz is the tensor's principal value of largest size. A coupling is the size of eQVzz/h, for the isotope's tabulated quadrupole moment Q (Stone, IAEA, INDC(NDS)-0833, 2021).", "The gradient at Ni is less sure than the known error says. In our repeats of gradients over 0.3 × 10²¹ V/m² that passed our other checks, our DFT code's and VASP's sizes differed by over a quarter at 17 of 48 sites of Ni and 12 of 44 of Ir, against 4% of all others."], "caution": "Some of these results are doubtful; see the notes after them.", "structure": {"cell": {"a": 6.533, "b": 5.517, "c": 11.392}, "sites": [["Ba", "4c", 0, 0.2087, 0.25], ["Ni", "8e", 0.2033, 0, 0], ["Ge", "8f", 0, 0.306, 0.5741]], "relaxed_in": "r²SCAN", "starting_structure": "a calculated one from the Open Quantum Materials Database"}, "values": {"sites": {"Ba": {"Vzz_1e21_V_per_m2": -13.0, "asymmetry": 0.76, "Vzz_axis": "along c (towards a neighbouring Ge)", "isotope": "137Ba", "quadrupole_coupling_size_MHz": 74.5, "highest_NQR_line_MHz": 40.6}, "Ni": {"Vzz_1e21_V_per_m2": 3.04, "asymmetry": 0.22, "isotope": "61Ni", "quadrupole_coupling_size_MHz": 11.9, "highest_NQR_line_MHz": 6.01}, "Ge": {"Vzz_1e21_V_per_m2": 10.2, "asymmetry": 0.42, "isotope": "73Ge", "quadrupole_coupling_size_MHz": 48.5, "highest_NQR_line_MHz": 7.97}}}, "ground_state": {"method": "r²SCAN", "program": "our DFT code", "energy_above_hull_meV_per_atom": 0, "magnetic_order": "none"}, "notes_on_the_results": {"notes": ["At Ni and Ge, a coarser mesh of k-points may change the gradient by up to a quarter, or by 0.04 × 10²¹ V/m² where it is small.", "The remaining notes are on the crystal's structure and ground state.", "An estimate puts this formula's other structure higher. It rests on a stored DFT result in our DFT code's r²SCAN+rVV10, shifted by a fit to the scale of our DFT code's r²SCAN. Only the shift depends on a structure that a learned potential relaxed."]}, "run_times": {"this_property": ["Our DFT code, r²SCAN single point with electric field gradients, 2 runs (10 atoms): 10 s (1,000 k-points) and 33 s (2,048 k-points) on 16 vCPUs."]}}